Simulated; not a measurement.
{"formula": "NdTbO2(CN2)", "space_group": "P3m1", "property": "effective masses", "method": {"name": "r²SCAN without spin–orbit coupling or phonons, as the bare bands' conductivity masses, averaged over each edge's carriers at 300 K", "program": "Our DFT code and BoltzTraP2 26.3.1"}, "notes": ["A carrier's mass is the harmonic mean over directions.", "The distance to the next band is the least at one k-point, among the states within 0.1 eV of the edge.", "Real 4f levels, which are left out, can lie within the gap, and then take the place of a band edge.", "Coordinates of k are in the reciprocal axes of the conventional cell.", "The remaining notes are on the crystal's structure and ground state.", "Nd and Tb are calculated as trivalent, with their 4f electrons held in the core, so those moments and levels are left out. Their PAW files are pslibrary's, regenerated with an added f projector that was set by agreement with VASP.", "Tb's filled 4f level can really lie above the anions' bands, and narrow the gap greatly.", "The gap in r²SCAN is usually too narrow, unless a real 4f level lies inside it."], "caution": "Some of these results are doubtful; see the notes after them.", "values": {"electron_mass_mₑ": 0.85, "electron_masses_by_direction_mₑ": {"in the ab plane": 0.7, "along c": 1.4}, "electron_density_of_states_mass_mₑ": 0.86, "effective_density_of_conduction_states_at_300_K_per_cm3": 2e+19, "conduction_bottom_at": "Γ", "distance_to_the_next_conduction_band_eV": 1.06, "hole_mass_mₑ": 3.0, "hole_masses_by_direction_mₑ": {"in the ab plane": 3.4, "along c": 2.5}, "hole_density_of_states_mass_mₑ": 7.6, "effective_density_of_valence_states_at_300_K_per_cm3": 5.3e+20, "valence_top_at": "near k = (0.06, 0, 0.08)", "distance_to_the_next_valence_band_eV": 0.0}, "structure": {"cell": {"a": 3.82, "c": 8.265}, "sites": [["Nd", "1a", 0, 0, 0], ["Tb", "1b", "1/3", "2/3", 0.3583], ["C", "1c", "2/3", "1/3", 0.6749], ["O", "1a", 0, 0, 0.2894], ["O", "1b", "1/3", "2/3", 0.0838], ["N", "1c", "2/3", "1/3", 0.5266], ["N", "1c", "2/3", "1/3", 0.8237]], "relaxed_in": "r²SCAN", "starting_structure": "a calculated one from the Open Quantum Materials Database"}, "ground_state": {"method": "r²SCAN", "program": "our DFT code", "energy_above_hull_meV_per_atom": 11, "magnetic_order_without_4f_moments": "none"}, "notes_on_the_results": {"notes": ["The valence band comes within 0.02 eV of its top at Γ too."], "on_the_method": {"known_error": "We have no test on bands as narrow as its holes', whose masses depend strongly on the functional, and whose real carriers often hop as small polarons."}}, "run_times": {"this_property": ["Our DFT code, r²SCAN single point with band energies, 6 runs (7 atoms, 108 k-points): from 3 s (bands at 1 k-point) to 11 s (bands at 320 k-points) on 4 vCPUs (AMD EPYC), summing to 39 s.", "BoltzTraP2, band interpolation and Boltzmann transport (7 atoms, 3 bands, 561 irreducible k-points): 11 s on 4 vCPUs (AMD EPYC).", "Together these used 3.3 vCPU-minutes."]}}